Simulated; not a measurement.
{"formula": "Mn(AsF6)2", "space_group": "I-42d", "property": "relaxed structure and formation energy", "method": {"name": "r²SCAN+U (U = 1.7 eV on Mn)", "program": "dft", "known_error": "On oxides and halides with a U in our tests, it missed measured formation enthalpies by 0.03 eV per atom and volumes by 1% on average. Its competing phases and elements may have used any of our builds. Put on one zero, their energies agreed within 0.13 meV per atom in nine of ten, but about one magnetic run in fifty ended in another state."}, "notes": ["A learned potential took the relaxation's first steps, and DFT finished it. No distortion of lower symmetry was looked for, except any that an order of spins or orbitals brings, so the crystal may be unstable against one.", "The hull is built from a list of measured and predicted phases of these elements, in the same method. Most of those were relaxed by a learned potential and then loosely by DFT, which in a few left the potential's cell as it was.", "The energies of the metals with a U, and of O₂, F₂ and Cl₂, each have a shift that is fitted to measured formation enthalpies.", "In our tests on fluorides of Cr and Co, the method favoured the metal's higher valence by about 0.2 eV per metal atom, which bears on the energy above the hull.", "A label such as F1 counts that element's sites, in the structure's order.", "The formation energy is relative to Mn's fitted energy, black As (not its usual form) and F₂'s fitted energy.", "In our tests on five chlorides and bromides, the gap in r²SCAN with a U was up to 1.5 eV too narrow. We have tested no fluoride, whose gap may be several eV too narrow.", "r²SCAN+U can choose the wrong magnetic order, or give one to a crystal that really has none."], "caution": "Some of these results are doubtful; see the notes after them.", "structure": {"cell": {"a": 7.496, "c": 15.316}, "sites": [["Mn", "4a", 0, 0, 0], ["As", "8c", 0, 0, 0.2185], ["F", "16e", 0.0405, 0.1514, 0.8672], ["F", "16e", 0.0445, 0.1605, 0.7068], ["F", "16e", 0.0634, 0.2287, 0.2158]], "relaxed_in": "r²SCAN+U (U = 1.7 eV on Mn)", "before_relaxation": {"source": "a measured one from the Crystallography Open Database", "space_group": "I-42d", "cell": {"a": 7.508, "c": 15.444}, "sites": [["Mn", "4a", 0, 0, 0], ["As", "8c", 0, 0, 0.2237], ["F", "16e", 0.0324, 0.1474, 0.8617], ["F", "16e", 0.0357, 0.1589, 0.705], ["F", "16e", 0.0519, 0.2279, 0.2203]]}}, "values": {"formation_energy_eV_per_atom": -2.441, "energy_above_hull_meV_per_atom": 0, "band_gap_eV": 4.76, "gap_is_direct": true, "least_direct_gap_eV": 4.76, "density_g_per_cm3": 3.34, "volume_Å3_per_atom": 14.34, "magnetic_order": "antiferromagnetic", "kind_of_order_is_decided_in_this_method": false, "net_moment_μB_per_formula_unit": 0.0, "dimensions_of_bonding": 3, "is_polar": false, "nearest_neighbours_Å": {"As–F": 1.69, "Mn–F": 2.15}, "neighbours": {"Mn": "8 F (4 at 2.15 and 4 at 2.35 Å)", "As": "6 F (2 at 1.69, 2 at 1.76 and 2 at 1.78 Å) [AsF₆ octahedron, angles 84 to 95°]", "F1": "1 As at 1.76 Å and 1 Mn at 2.35 Å (As–F–Mn 108°)", "F2": "1 As at 1.69 Å", "F3": "1 As at 1.78 Å and 1 Mn at 2.15 Å (As–F–Mn 148°)"}, "lowest_mixture_of_other_formulas": [{"formula": "AsF5", "space_group": "P6_3/mmc", "share_of_atoms": 0.4, "formation_energy_eV_per_atom": -2.234, "structure_is_from": "the Materials Project"}, {"formula": "As2F8", "space_group": "P2_1/m", "share_of_atoms": 0.333, "formation_energy_eV_per_atom": -2.264, "structure_is_by_analogy": true}, {"formula": "MnF3", "space_group": "C2/c", "share_of_atoms": 0.267, "formation_energy_eV_per_atom": -2.774, "structure_is_from": "the Materials Project"}], "energy_above_that_mixture_meV_per_atom": -53}, "measured": ["Measured at an unlisted temperature: a = 7.508 Å and c = 15.444 Å (Inorganic Chemistry, 1997; COD 4327699). The relaxed volume is 1.1% smaller. In the measured cell, the relaxed fractional coordinates put every atom within 0.12 Å of its measured place."], "notes_on_the_results": {"notes": ["The lowest orders that were compared lie within 1 meV per magnetic atom of each other, so in this method the crystal would order only below about 10 K, if at all, unless other pairs of spins couple more strongly.", "Through its 8 F, Mn shares edges with 2 As, and corners with 4 As. Through its 6 F, As shares an edge with 1 Mn, and corners with 2 Mn.", "Another structure of this formula, one built by analogy with a form of MnSb₂F₁₂, in space group P-1, lies 2 meV per atom above the crystal, which counts as a tie, and its volume is about 10% smaller.", "The relaxed crystal is itself among the listed phases, one from the Materials Project, and the Materials Project or the COD lists a sample in its space group.", "The magnetic order is undecided, since the lowest states are too close to rank with confidence.", "The gap depends on the order: in r²SCAN+U and on the same k-points, another state, with a net moment of 5.0 μB per formula unit, has a gap that is 0.16 eV narrower.", "Occupations of the d shells' natural orbitals, out of 1 for each spin, with U = 1.7 eV on Mn: Mn, majority 1.00 × 4, 0.99 and minority 0.05, 0.04, 0.03 × 2, 0.02.", "The band gap is direct, at Γ."]}, "run_times": {"relaxation_and_ground_state": ["The learned potential PET-OMat, first guess at the structure, which DFT may not use (30 atoms): 15 s on 4 vCPUs (AMD EPYC).", "r²SCAN+U single point, 4 runs (30 atoms, spin-polarised): from 19 s (3×3×3 k-mesh, light settings) to 37 s (3×3×3 k-mesh) on 4 vCPUs (AMD EPYC), summing to 1.7 min.", "r²SCAN+U single point, 7 runs (spin-polarised): from 15 s (30 atoms, 4×4×4 k-mesh, light settings) to 33 s (30 atoms, 5×5×5 k-mesh) on 16 vCPUs, summing to 2.9 min.", "r²SCAN+U relaxation (30 atoms, 3×3×3 k-mesh, spin-polarised, 7 steps): 23 s on 16 vCPUs (AMD EPYC).", "r²SCAN+U single point with band energies, 2 runs (30 atoms, 5×5×5 k-mesh, spin-polarised): 29 s (bands at 11 k-points) and 51 s (bands at 51 k-points) on 16 vCPUs (AMD EPYC).", "Together these used 82 vCPU-minutes."]}}